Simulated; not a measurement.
{"formula": "MgZnSeS", "space_group": "R3m", "property": "Seebeck coefficient against doping and temperature", "of": {"carriers": "electrons"}, "method": {"name": "Boltzmann equation at a constant relaxation time, on r²SCAN's bands with spin–orbit coupling", "program": "The DFT code and BoltzTraP2 26.3.1"}, "notes": ["BoltzTraP2 interpolated the bands from 141 k-points that symmetry leaves distinct, and misses further points near the edges by about 1 meV.", "Each mass is that of one parabolic band with as many electrons and the same conductivity or Seebeck coefficient.", "The values without an axis are for grains of all orientations side by side.", "While one sign of carrier conducts, the coefficient depends on how the relaxation time changes with energy, and not on its length. The second set of values has scattering in proportion to the density of states, which in doped crystals missed measurements by more, nearly always falling short, and sometimes had the wrong sign.", "The highest power factor is sought among the dopings of 10¹⁷ to 10²¹ per cm³ that give the coefficient the carriers' own sign, and leave the Fermi level within 0.5 eV of the gap.", "Doping only moves the Fermi level in the static crystal's bands, which is crude at 10²¹ per cm³. Phonon drag and polarons are left out, and whether the crystal can be so doped or so heated isn't calculated.", "The remaining notes are on the crystal's structure and ground state.", "The gap in r²SCAN is typically 20 to 30% too narrow, by our tests."], "caution": "Some of these results are doubtful; see the notes after them.", "values": {"net_doping_per_cm3": [1e+18, 1e+19, 1e+20, 1e+21], "seebeck_coefficient_microvolt_per_K": {"300 K": [-277, -109, -28, null], "600 K": [-367, -181, -57, null], "900 K": [-422, -231, -84, null]}, "seebeck_coefficient_with_scattering_by_density_of_states_microvolt_per_K": {"300 K": [-228, -73, -11, null], "600 K": [-314, -133, -24, null], "900 K": [-365, -176, -38, null]}, "seebeck_coefficient_by_axis_microvolt_per_K": {"a": {"300 K": [-277, -109, -29, null], "600 K": [-367, -181, -57, null], "900 K": [-422, -231, -85, null]}, "c": {"300 K": [-276, -108, -28, null], "600 K": [-366, -180, -55, null], "900 K": [-420, -229, -81, null]}}, "conductivity_over_relaxation_time_1e18_per_ohm_m_s": {"300 K": [0.15, 1.4, 12, null], "600 K": [0.14, 1.4, 11, null], "900 K": [0.13, 1.3, 11, null]}, "conductivity_over_relaxation_time_by_axis_1e18_per_ohm_m_s": {"a": {"300 K": [0.17, 1.6, 13, null], "600 K": [0.16, 1.5, 13, null], "900 K": [0.15, 1.5, 12, null]}, "c": {"300 K": [0.12, 1.1, 8.7, null], "600 K": [0.11, 1.1, 8.6, null], "900 K": [0.1, 1.0, 8.3, null]}}, "fermi_level_above_the_conduction_band_bottom_eV": {"300 K": [-0.01, 0.08, 0.37, null], "600 K": [-0.09, 0.06, 0.36, null], "900 K": [-0.19, 0.01, 0.35, null]}, "conductivity_mass_in_electron_masses": {"300 K": [0.19, 0.19, 0.24, null], "600 K": [0.2, 0.2, 0.25, null], "900 K": [0.21, 0.21, 0.25, null]}, "seebeck_mass_in_electron_masses": {"300 K": [0.18, 0.18, 0.2, null], "600 K": [0.19, 0.19, 0.21, null], "900 K": [0.19, 0.19, 0.21, null]}, "highest_power_factor_over_relaxation_time_1e10_W_per_m_K2_s": {"300 K": 1.7, "600 K": 4.8, "900 K": 8.6}, "doping_at_that_power_factor_per_cm3": {"300 K": 7e+18, "600 K": 2e+19, "900 K": 4e+19}, "seebeck_coefficient_at_that_power_factor_microvolt_per_K": {"300 K": -130, "600 K": -136, "900 K": -135}, "gap_of_these_bands_eV": 2.42}, "structure": {"cell": {"a": 4.011, "c": 19.619}, "sites": [["Mg", "3a", 0, 0, 0], ["Zn", "3a", 0, 0, 0.4923], ["Se", "3a", 0, 0, 0.8683], ["S", "3a", 0, 0, 0.3731]], "relaxed_in": "r²SCAN", "starting_structure": "a calculated one from the Alexandria database"}, "ground_state": {"method": "r²SCAN", "program": "dft", "energy_above_hull_meV_per_atom": 26, "magnetic_order": "none"}, "notes_on_the_results": {"notes": ["The bands have a gap of 2.42 eV, against a gap of 2.53 eV without spin–orbit coupling.", "Within 0.3 eV of their bottom, the conduction bands have minima at Γ (one valley).", "A null Seebeck coefficient at one doping is where the Fermi level would lie over 0.5 eV beyond the gap, which wasn't calculated."], "on_the_method": {"known_error": "In our only tests with gaps over 1 eV in r²SCAN, on three oxides and TiCoSb, whose gaps reach 2.2 eV, it fell short of all 14 measured coefficients, typically by a third."}}, "run_times": {"this_property": ["r²SCAN+SOC single point with band energies, 4 runs (4 atoms, 108 k-points): from 13 s (bands at 3 k-points) to 25 s (bands at 59 k-points) on 4 vCPUs (AMD EPYC), summing to 75 s.", "BoltzTraP2, band interpolation and Boltzmann transport (4 atoms, 10 bands, 141 irreducible k-points): 13 s on 4 vCPUs (AMD EPYC).", "BoltzTraP2, band interpolation and search for valleys (4 atoms, 10 bands, 141 irreducible k-points): 11 s on 4 vCPUs (AMD EPYC).", "Together these used 6.6 vCPU-minutes."]}}